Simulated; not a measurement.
{"formula": "SnNbSe2", "space_group": "P6_3/mmc", "property": "Bader charges", "method": {"name": "r²SCAN, with Bader's analysis of the density", "program": "our DFT code", "known_error": "In our tests on over 100 crystals, our DFT code's and VASP's mean charges of an element differed by 0.01 e in the median, and by about 0.3 e at most, in perchlorates, where our DFT code's match a calculation with all the electrons."}, "notes": ["A Bader charge is not an oxidation state: in a salt it's usually smaller, and in an alloy it also counts how the atoms share the space.", "Our own script averages the atoms' charges, and gives any maximum of the density on a bond between two like atoms of a non-metal or metalloid to those atoms.", "Electrons between the atoms, as in an electride, count as an atom's unless the density has a maximum there.", "The values leave out spin–orbit coupling."], "structure": {"cell": {"a": 3.455, "c": 18.344}, "sites": [["Sn", "2a", 0, 0, 0], ["Nb", "2c", "1/3", "2/3", 0.25], ["Se", "4e", 0, 0, 0.1597]], "relaxed_in": "r²SCAN", "starting_structure": "a calculated one from the Alexandria database"}, "values": {"mean_charges_e": {"Sn": 0.36, "Nb": 1.39, "Se": -0.87}, "mean_basin_volumes_Å3": {"Sn": 30.0, "Nb": 14.2, "Se": 25.3}}, "ground_state": {"method": "r²SCAN", "program": "our DFT code", "energy_above_hull_meV_per_atom": 23, "magnetic_order": "none"}, "run_times": {"this_property": ["Our DFT code, r²SCAN single point with Bader charges (8 atoms, 588 k-points): 19 s on 4 vCPUs (AMD EPYC)."]}}